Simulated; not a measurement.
{"formula": "ZnBe2S3", "space_group": "Fdd2", "property": "point defect", "of": {"defect": "S on Zn's site"}, "method": {"name": "r²SCAN supercell at one k-point, searched from several starting structures in PBEsol, corrected for its size, and set against HSE06's band edges", "program": "VASP 6.6.1, with our DFT code for the band edges and the permittivity, and pydefect 0.10.1 for the correction"}, "notes": ["Charges from +4 to −2 were calculated, in a supercell of 72 atoms whose images lie 10.0 Å apart. There, at one mean-value k-point, away from Γ, VASP relaxed 27 defect structures with PBEsol, and then, with r²SCAN, the best at each charge that the defect held. A relaxation stops, often at its first step in the second functional, once it is predicted to gain under 4 meV more in the first or 8 meV in the second, and that gain is counted. One that runs out of steps may have up to 50 meV left. The size correction (after Kumagai and Oba) uses a static permittivity of 7.7 to 7.8 by axis.", "The remaining notes are on the crystal's structure and ground state.", "The gap in r²SCAN is typically 20 to 30% too narrow, by our tests."], "caution": "Some of these results are doubtful; see the notes after them.", "values": {"host_band_gap_eV": 4.1, "stable_charges": [2, 1, 0, -1, -2], "transition_levels": [{"charges": "+2/+1", "above_valence_band_eV": 0.3, "below_conduction_band_eV": 3.8}, {"charges": "+1/0", "above_valence_band_eV": 1.0, "below_conduction_band_eV": 3.1}, {"charges": "0/-1", "above_valence_band_eV": 2.32, "below_conduction_band_eV": 1.78}, {"charges": "-1/-2", "above_valence_band_eV": 2.4, "below_conduction_band_eV": 1.7}], "formation_energy_with_fermi_level_at_valence_band_top_eV": {"+2": 1.4, "+1": 1.7, "0": 2.69, "-1": 5.01, "-2": 7.42}, "formation_energy_with_fermi_level_in_mid_gap_eV": 2.69, "growth_for_these_energies": {"favours_the_defect": "most", "chemical_potentials_from_elements_at_0_K_eV": {"S": 0.0, "Zn": -1.96}, "in_equilibrium_with": ["the phases into which the crystal would decompose, in its place", "elemental S", "solid ZnS from the Materials Project"]}, "opposite_growth": {"chemical_potentials_from_elements_at_0_K_eV": {"S": -1.96, "Zn": 0.0}, "in_equilibrium_with": ["the phases into which the crystal would decompose, in its place", "elemental Zn", "solid ZnS from the Materials Project"], "adds_to_formation_energy_eV": 3.93}, "unpaired_electrons": {"+2": 0, "+1": 1, "0": 0, "-1": 1, "-2": 0}, "capture_of_a_carrier": {"charge_before": -1, "captures": "hole", "zero_phonon_line_eV": 2.32, "relaxation_energy_eV": 1.23, "mean_phonon_energy_meV": 24, "huang_rhys_factor": 50.3, "classical_barrier_to_nonradiative_capture_eV": 0.24, "emission_peak_if_radiative_eV": 1.09, "emission_width_at_300_K_eV": 0.62}}, "structure": {"cell": {"a": 7.148, "b": 21.424, "c": 10.031}, "sites": [["Zn", "16b", 0.0017, 0.1696, 0], ["Be", "8a", 0, 0, 0.0005], ["Be", "8a", 0, 0, 0.4999], ["Be", "16b", 0.0009, 0.1656, 0.4991], ["S", "16b", 0.0018, 0.2576, 0.1332], ["S", "16b", 0.0161, 0.4212, 0.6233], ["S", "16b", 0.0162, 0.0825, 0.6174]], "relaxed_in": "r²SCAN", "starting_structure": "a calculated one from the Alexandria database"}, "ground_state": {"method": "r²SCAN", "program": "our DFT code", "energy_above_hull_meV_per_atom": 19, "magnetic_order": "none"}, "notes_on_the_results": {"notes": ["Aligned by the mean electrostatic potential, HSE06's valence-band top lies 0.46 eV below r²SCAN's, and its conduction-band bottom 0.09 eV above r²SCAN's, whose gap is 3.56 eV with the supercell's settings. Unless it is said below, a deep level stays put while those edges move, so its depth changes by that edge's shift.", "At a charge of +2, it has 4 S at 2.14 to 2.60 Å, where Zn had 4 S at 2.31 Å. At a charge of +1, with one unpaired electron and 70% of the atoms' spin on two S, it has 3 S at 2.16 to 2.48 Å, where Zn had 4 S at 2.31 Å (of which 1 S is now 2.87 Å away), and lies 0.4 Å off the site. At a charge of 0, it has 3 S at 2.25 to 2.40 Å, where Zn had 4 S at 2.31 Å (of which 1 S is now 3.07 Å away), and lies 0.7 Å off the site. At a charge of −1, with one unpaired electron and 49% of the atoms' spin on one S, it has 1 S at 2.06 Å and 1 Be at 2.22 Å, where Zn had 4 S at 2.31 Å (of which 3 S are now 2.67 to 3.16 Å away), and lies 1.1 Å off the site. At a charge of −2, it has 1 S at 2.02 Å and 1 Be at 2.05 Å, where Zn had 4 S at 2.31 Å (of which 3 S are now 2.81 to 3.36 Å away), and lies 1.5 Å off the site, and one S atom has moved 0.8 Å away from the defect's site.", "These energies put the crystal 19 meV per atom above its competing phases of other formulas, which is within the functional's error, so it is taken as level with them, which narrows the chemical potentials' range or fixes them.", "At a charge of −1 the defect can capture a hole from the valence-band top, which frees 2.32 eV. The atoms then move, by 7.6 amu^½ Å in mass-weighted distance, and give 1.23 eV to phonons, so the emission peaks at 1.09 eV. Of that relaxation, 0.11 eV is the correction for the cell's size, mostly for the ions' polarisation beyond it. The motion and its forces are only those within the cell. By the forces that set off that motion, the phonons' mean energy is 24 meV, and so the Huang–Rhys factor is 50. That makes the band 0.41 eV wide at half its height in the cold, and 0.62 eV at 300 K. The two states' parabolas cross 0.24 eV up, which is the classical barrier to capture without light. Any error in HSE06's gap passes into these energies. Stiff modes rule the phonons' mean energy, so the Huang–Rhys factor is a lower bound. In our tests in GaN, this method's emission peaks were 0.15 to 0.9 eV too low.", "That near the valence-band top, and at so high a charge, (+2/+1) may not lie in the gap at all, given the error of the correction for the cell's size.", "With the Fermi level less than 0.39 eV below the conduction-band bottom its energy is below zero, so it would form until it had pushed the Fermi level back.", "The level (+2/+1) lies inside r²SCAN's own valence band, and would leave the gap if it moved with that edge to HSE06's. The charge −1 is stable by only 0.04 eV, which is within this method's error, so it may not be stable at all. Only the nearest neighbours are listed, so longer bonds may be left out. HSE06 often makes so wide a gap too narrow, by a few tenths of an eV or, in the widest, by over 2 eV, so levels may lie further from one edge or both than is given, and one just inside the true gap may be missed. The edges' error also passes into the formation energies of charged states, and of those with a shallow or localised carrier."], "on_the_method": {"known_error": "This sort of defect wasn't checked systematically, but donors' levels deeper than 0.1 eV were 0.4 eV from measured ones on average, and anion vacancies' 0.6 eV; formation energies were 0.5 eV off for Schottky and Frenkel pairs, nearly all in halides, and a like calculation of neutral oxygen vacancies was 0.8 eV off."}}, "run_times": {"this_property": ["Our DFT code, r²SCAN single point (24 atoms, 32 k-points): 13 s on 4 vCPUs (Intel Xeon).", "Our DFT code, HSE06 single point with band energies (24 atoms, 15 k-points, bands at 1 k-point): 45 s on 16 vCPUs (AMD EPYC).", "Our DFT code, r²SCAN single point with band energies (24 atoms, 63 k-points, bands at 4 k-points): 18 s on 4 vCPUs (Intel Xeon).", "Our DFT code, r²SCAN DFPT Γ-point phonons, permittivity and Born charges with their ground state (24 atoms, 32 k-points, further k-points of its own for the field's response): 78 s on 16 vCPUs (AMD EPYC).", "pydefect, finite-size charge corrections, 26 runs: 2 to 4 s each on 4 vCPUs (AMD EPYC), summing to 79 s.", "Its runs, timed or not, include those on the perfect crystal, and any on an element, but not those behind its hull of competing phases."]}}